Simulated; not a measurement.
{"material": "amorphous SiO₂/largely crystalline HfO₂ with an oxide layer of 75% Zr and 25% Lu", "family": "dipole layers between amorphous silica and largely crystalline hafnia", "design": {"dopant": "Zr", "codopant": "Lu", "share": 25}, "added_cations_1e14_per_cm2": {"Lu": 1.81, "Zr": 5.44}, "method": "Learned potentials made this structure. NEP89 quenched the two films, and PET-MAD relaxed them, and then, with every mass set to 25 u, melted the middle of the stack at 5000 K, held it at 3200 K for 4.5 ps, cooled it to 1400 K in 9 ps and then to 100 K, and relaxed it. r²SCAN at 500 eV (PAW, Γ point, dipole correction) then relaxed it for up to 12 steps, towards 0.12 eV/Å. Atoms tagged 0 stayed where the potentials put them, and those tagged 2 moved as one body. The undoped stacks' and crystalline oxides' values were calculated beforehand in the DFT code, with the same PAW files. A threshold shift is the vacuum step of a blank, which is the same stack with a layer of HfO₂, less this stack's.", "check_against_measurements": "This method missed its check: for six elements, differences between mean shifts were 0.32 V off, where 0.25 was allowed and predicting no change gives 0.44. That supports a large change's direction, and not its size. The other quantities are unchecked. No measured shift was compared for Lu. No measured shift was compared for Zr.", "limits": "There is no silicon channel, gate metal or fixed charge, and the layer was put at the interface by hand. The potentials have no explicit long-range electrostatics. PET-MAD's energies favour large dipoles more than r²SCAN's do, so it probably exaggerates differences between layers. The slab's free faces can set its gap. The melt's height is fixed by an assumed volume for each oxide, which the added thickness mostly repeats.", "note": "This is one small glass. Its step scatters from glass to glass by 0.6 to 1.2 V, depending on the layer, so only the mean of many is a prediction. A state's shares are as the DFT code divides it among the atoms, and another division would give other shares.", "zero_of_the_shifts": "The blank only adds HfO₂ to HfO₂, which should shift nothing, yet its vacuum step lies 0.26 ± 0.05 V from that of the stack with no layer, for an unknown cause. So the zero of these shifts is unsure by about that much, and those from the blank were mostly more negative than the measured ones. This layer's mean shift is negative from the blank and positive from the stack with no layer, so the calculation doesn't show which way it moves a threshold.", "threshold_shift_of_all_cells_V": {"mean": -0.093, "standard_error": 0.061, "cells": 127, "mean_from_the_stack_with_no_layer": 0.165}, "r2SCAN": {"vacuum_step_hafnia_less_silica_eV": -1.788, "slab_gap_eV": 4.079, "highest_filled_state_shares": {"Si": 0.0, "O": 0.95, "Hf": 0.04, "Zr": 0.0, "Lu": 0.01}, "lowest_empty_state_shares": {"Si": 0.01, "O": 0.39, "Hf": 0.19, "Zr": 0.4, "Lu": 0.01}, "threshold_shift_V": -0.517, "largest_force_left_eV_per_angstrom": 0.108, "dopants": {"Lu": {"effective_coordination_number": 5.9, "oxygen_bond_angstrom": 2.239, "share_of_its_oxygens_on_Si": 0.23, "share_of_its_oxygens_on_Hf": 0.85}, "Zr": {"effective_coordination_number": 5.23, "oxygen_bond_angstrom": 2.084, "share_of_its_oxygens_on_Si": 0.48, "share_of_its_oxygens_on_Hf": 0.59}}, "Si_O_Si_bridges": 40, "oxygens_on_one_Si": 17, "O_O_bonds": 0}, "structure_from_the_learned_potentials": {"cell_angstrom": [10.5, 10.5, 29.0], "elements": "Si O Si Si Si O O Si O O Si O O O O O Si O Si O O O O Si O Si Si O O O O Si O O O Si Si Si O O O Si Si Si Si O Si O O O O O O Si O O Si O O O O O O O O O Si O O Si O O Hf Hf O O O O Hf O Hf O O O O O O O Hf O O O O Hf Hf O O O Hf Hf O O Hf Hf O O O Hf O O O O O O O Hf Hf O Hf O O O O O O O O Hf O Hf O Hf Hf O O Hf O Hf O Hf O Hf Hf O O O Zr O Lu Zr O O O Zr Zr O O Zr Lu Zr O O O O O O O", "tags": "00010100000110000111010101100011010000111011011010101100001101001110101121222121112211121121222212212221221122112221221111221112121121122122111111111111111111111111111", "positions_angstrom": [[4.517, 4.554, 6.104], [3.075, 4.313, 6.797], [4.161, 9.939, 6.121], [7.324, 8.155, 11.742], [8.043, 7.101, 6.186], [4.328, 0.72, 10.127], [4.951, 3.144, 5.447], [3.866, 0.668, 8.602], [1.1, 3.578, 8.464], [8.564, 9.489, 8.552], [5.426, 1.963, 6.464], [9.492, 10.022, 10.993], [0.61, 0.915, 14.968], [9.339, 2.092, 8.192], [1.422, 2.11, 6.356], [8.844, 5.83, 5.59], [1.598, 0.598, 6.937], [7.939, 3.615, 13.668], [0.269, 9.743, 15.172], [7.012, 9.193, 10.524], [9.036, 8.365, 6.248], [5.822, 2.295, 12.607], [6.899, 2.22, 7.03], [9.535, 6.62, 12.575], [2.257, 0.732, 8.416], [5.48, 5.94, 11.279], [8.234, 10.165, 9.96], [7.51, 6.721, 7.684], [4.508, 1.939, 7.818], [8.569, 0.456, 6.295], [2.342, 6.45, 13.735], [1.606, 7.96, 13.382], [5.689, 4.797, 7.211], [6.094, 4.792, 12.26], [2.621, 10.382, 5.902], [6.006, 6.187, 7.983], [9.541, 4.578, 6.306], [8.461, 1.982, 6.811], [3.887, 5.932, 11.536], [5.806, 5.97, 9.643], [2.779, 8.939, 12.914], [9.264, 9.726, 7.085], [6.349, 3.608, 13.38], [2.819, 5.288, 12.561], [1.624, 3.633, 6.911], [0.511, 2.86, 12.868], [9.245, 10.06, 12.615], [5.227, 0.574, 5.649], [5.989, 7.319, 11.983], [0.638, 4.596, 6.046], [1.65, 4.822, 11.513], [5.017, 7.252, 7.262], [0.061, 9.626, 13.446], [5.586, 7.707, 16.387], [9.304, 4.631, 7.939], [4.519, 5.859, 5.113], [5.155, 7.275, 5.636], [0.322, 10.137, 7.13], [8.9, 6.836, 14.042], [6.428, 6.439, 15.804], [6.736, 7.377, 5.252], [9.018, 7.832, 18.02], [4.384, 8.617, 5.214], [4.37, 9.854, 7.76], [8.521, 7.103, 11.4], [9.992, 3.479, 10.426], [0.276, 4.02, 11.743], [8.979, 3.137, 5.789], [8.37, 5.179, 16.644], [10.008, 3.449, 8.824], [0.453, 7.399, 12.391], [9.76, 5.053, 12.426], [3.679, 2.918, 22.367], [8.65, 6.688, 19.634], [8.922, 1.507, 21.882], [3.681, 1.546, 23.841], [1.932, 4.036, 22.065], [3.721, 7.936, 20.186], [0.18, 2.921, 22.362], [6.224, 0.749, 17.896], [5.443, 1.71, 19.573], [0.308, 2.734, 20.345], [5.428, 1.507, 21.881], [3.677, 6.805, 23.812], [9.48, 2.918, 18.082], [2.276, 7.663, 17.807], [4.043, 0.255, 19.735], [1.934, 9.292, 22.053], [5.351, 6.635, 19.746], [7.22, 2.463, 20.202], [7.18, 4.366, 23.886], [0.059, 7.892, 20.153], [3.676, 4.363, 23.887], [0.183, 8.176, 22.333], [5.428, 5.514, 23.451], [8.928, 4.033, 22.07], [10.208, 5.454, 19.179], [3.686, 9.602, 23.871], [8.932, 0.251, 23.459], [7.587, 0.056, 16.497], [5.428, 4.034, 22.075], [0.182, 4.366, 23.88], [7.182, 8.172, 22.337], [3.303, 3.818, 18.111], [0.179, 6.806, 23.805], [5.425, 6.761, 21.859], [0.199, 6.386, 16.165], [10.208, 4.678, 17.3], [5.437, 9.29, 22.056], [1.932, 6.765, 21.855], [4.294, 8.022, 15.471], [8.744, 1.019, 13.022], [7.177, 1.548, 23.843], [0.184, 9.603, 23.871], [0.182, 1.547, 23.832], [9.141, 1.806, 19.761], [3.684, 8.173, 22.335], [7.177, 6.806, 23.814], [4.739, 1.484, 16.237], [6.903, 5.611, 18.89], [9.209, 9.282, 15.592], [8.689, 1.608, 15.839], [8.924, 6.762, 21.856], [7.186, 9.602, 23.876], [3.24, 2.88, 16.256], [1.785, 5.069, 17.617], [9.001, 0.345, 18.149], [1.931, 5.514, 23.444], [3.807, 10.412, 16.899], [7.177, 2.919, 22.368], [1.846, 9.807, 19.084], [9.392, 2.47, 14.148], [8.929, 5.513, 23.446], [4.277, 5.344, 16.859], [7.073, 7.85, 20.262], [5.435, 0.251, 23.46], [1.936, 1.509, 21.88], [10.399, 9.324, 18.672], [8.932, 9.291, 22.054], [1.935, 0.252, 23.457], [3.625, 2.717, 20.018], [1.944, 1.178, 19.873], [3.63, 9.225, 18.479], [10.475, 0.288, 20.078], [3.628, 1.013, 14.44], [0.295, 3.317, 15.729], [6.198, 4.65, 16.732], [0.65, 10.01, 16.86], [2.208, 2.572, 14.421], [2.246, 6.582, 16.197], [5.145, 7.78, 17.968], [5.427, 9.907, 12.602], [1.361, 8.409, 14.999], [4.256, 9.687, 14.071], [8.582, 7.189, 15.923], [6.086, 0.42, 15.214], [1.706, 2.178, 18.151], [0.091, 1.566, 16.925], [1.82, 6.446, 19.649], [5.883, 0.817, 11.328], [3.262, 4.064, 13.459], [7.482, 1.077, 10.101], [7.966, 9.076, 12.922], [6.911, 8.646, 16.312], [5.838, 3.626, 14.999], [5.269, 3.046, 17.892], [3.764, 5.348, 19.521]]}, "structure_after_r2SCAN": {"cell_angstrom": [10.5, 10.5, 29.0], "elements": "Si O Si Si Si O O Si O O Si O O O O O Si O Si O O O O Si O Si Si O O O O Si O O O Si Si Si O O O Si Si Si Si O Si O O O O O O Si O O Si O O O O O O O O O Si O O Si O O Hf Hf O O O O Hf O Hf O O O O O O O Hf O O O O Hf Hf O O O Hf Hf O O Hf Hf O O O Hf O O O O O O O Hf Hf O Hf O O O O O O O O Hf O Hf O Hf Hf O O Hf O Hf O Hf O Hf Hf O O O Zr O Lu Zr O O O Zr Zr O O Zr Lu Zr O O O O O O O", "tags": "00010100000110000111010101100011010000111011011010101100001101001110101121222121112211121121222212212221221122112221221111221112121121122122111111111111111111111111111", "positions_angstrom": [[4.517, 4.554, 6.104], [3.075, 4.313, 6.797], [4.161, 9.939, 6.121], [7.152, 8.177, 11.636], [8.043, 7.101, 6.186], [4.279, 0.726, 10.136], [4.951, 3.144, 5.447], [3.866, 0.668, 8.602], [1.1, 3.578, 8.464], [8.564, 9.489, 8.552], [5.426, 1.963, 6.464], [9.402, 10.044, 10.913], [0.395, 0.981, 14.816], [9.339, 2.092, 8.192], [1.422, 2.11, 6.356], [8.844, 5.83, 5.59], [1.598, 0.598, 6.937], [7.698, 3.672, 13.579], [0.068, 9.829, 15.085], [6.888, 9.245, 10.437], [9.036, 8.365, 6.248], [5.617, 2.364, 12.517], [6.899, 2.22, 7.03], [9.29, 6.625, 12.457], [2.257, 0.732, 8.416], [5.292, 6.015, 11.233], [8.139, 10.207, 9.898], [7.51, 6.721, 7.684], [4.508, 1.939, 7.818], [8.569, 0.456, 6.295], [2.068, 6.652, 13.583], [1.262, 8.179, 13.224], [5.689, 4.797, 7.211], [5.838, 4.876, 12.256], [2.621, 10.382, 5.902], [6.006, 6.187, 7.983], [9.541, 4.578, 6.306], [8.461, 1.982, 6.811], [3.692, 6.058, 11.444], [5.719, 5.998, 9.625], [2.501, 9.092, 12.752], [9.264, 9.726, 7.085], [6.104, 3.666, 13.329], [2.603, 5.475, 12.486], [1.624, 3.633, 6.911], [0.368, 2.898, 12.765], [9.108, 10.083, 12.503], [5.227, 0.574, 5.649], [5.794, 7.4, 11.923], [0.638, 4.596, 6.046], [1.466, 4.946, 11.43], [5.017, 7.252, 7.262], [-0.045, 9.635, 13.316], [5.322, 7.796, 16.178], [9.304, 4.631, 7.939], [4.519, 5.859, 5.113], [5.155, 7.275, 5.636], [0.322, 10.137, 7.13], [8.601, 6.857, 13.892], [6.169, 6.515, 15.644], [6.736, 7.377, 5.252], [8.725, 7.957, 17.839], [4.384, 8.617, 5.214], [4.37, 9.854, 7.76], [8.276, 7.058, 11.263], [9.882, 3.501, 10.402], [0.143, 4.088, 11.69], [8.979, 3.137, 5.789], [8.109, 5.296, 16.516], [10.008, 3.449, 8.824], [0.161, 7.464, 12.254], [9.586, 5.058, 12.4], [3.371, 3.012, 22.163], [8.366, 6.793, 19.434], [8.614, 1.601, 21.677], [3.373, 1.639, 23.637], [1.624, 4.13, 21.86], [3.434, 8.06, 19.966], [-0.128, 3.015, 22.158], [5.97, 0.866, 17.706], [5.158, 1.815, 19.382], [0.002, 2.841, 20.143], [5.12, 1.601, 21.677], [3.369, 6.899, 23.608], [9.2, 3.02, 17.878], [2.012, 7.765, 17.59], [3.756, 0.369, 19.467], [1.626, 9.386, 21.849], [5.033, 6.761, 19.546], [6.931, 2.57, 20.012], [6.872, 4.46, 23.681], [-0.25, 7.986, 19.968], [3.368, 4.457, 23.683], [-0.126, 8.27, 22.129], [5.12, 5.608, 23.247], [8.62, 4.127, 21.866], [9.915, 5.566, 18.979], [3.377, 9.696, 23.667], [8.624, 0.345, 23.255], [7.342, 0.144, 16.319], [5.119, 4.127, 21.871], [-0.126, 4.46, 23.676], [6.874, 8.266, 22.133], [3.031, 3.924, 17.931], [-0.129, 6.899, 23.601], [5.117, 6.854, 21.655], [-0.068, 6.483, 15.969], [9.95, 4.776, 17.109], [5.129, 9.384, 21.852], [1.624, 6.859, 21.651], [4.021, 8.06, 15.263], [8.6, 1.036, 12.916], [6.869, 1.642, 23.638], [-0.124, 9.697, 23.667], [-0.127, 1.641, 23.628], [8.845, 1.912, 19.559], [3.376, 8.267, 22.13], [6.869, 6.9, 23.609], [4.556, 1.624, 16.042], [6.575, 5.699, 18.677], [8.995, 9.364, 15.399], [8.478, 1.676, 15.659], [8.616, 6.856, 21.652], [6.878, 9.696, 23.672], [2.99, 2.952, 16.126], [1.511, 5.174, 17.434], [8.727, 0.449, 17.976], [1.623, 5.608, 23.24], [3.611, 10.454, 16.594], [6.869, 3.013, 22.164], [1.57, 9.901, 18.909], [9.184, 2.559, 13.996], [8.621, 5.607, 23.242], [4.021, 5.444, 16.708], [6.776, 7.935, 20.057], [5.126, 0.345, 23.256], [1.627, 1.603, 21.675], [10.115, 9.439, 18.527], [8.624, 9.384, 21.85], [1.627, 0.345, 23.253], [3.328, 2.816, 19.839], [1.665, 1.273, 19.682], [3.338, 9.342, 18.216], [10.199, 0.401, 19.913], [3.457, 1.165, 14.233], [0.049, 3.404, 15.552], [5.964, 4.773, 16.659], [0.395, 10.114, 16.736], [2.005, 2.669, 14.276], [1.999, 6.681, 15.969], [4.881, 7.903, 17.758], [5.268, 9.93, 12.581], [1.165, 8.527, 14.905], [3.959, 9.776, 13.94], [8.312, 7.282, 15.755], [5.92, 0.598, 15.033], [1.418, 2.267, 17.97], [-0.168, 1.667, 16.76], [1.537, 6.559, 19.423], [5.823, 0.834, 11.322], [3.017, 4.288, 13.452], [7.397, 1.117, 10.045], [7.846, 9.09, 12.794], [6.639, 8.749, 16.068], [5.587, 3.634, 14.934], [5.0, 3.154, 17.747], [3.464, 5.462, 19.35]]}, "run_times": ["melt and quench of 2 cells with the learned potential PET-MAD, 64 runs (167 atoms): 2,313 to 8,141 s each on 4 vCPUs (AMD EPYC, Intel Xeon).", "r²SCAN relaxation, 128 runs (167 atoms): 123 to 738 s each on 16 vCPUs (AMD EPYC, Intel Xeon).", "HSE06 single point, 4 runs (167 atoms): 659 to 696 s each on 16 vCPUs (AMD EPYC)."]}